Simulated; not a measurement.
{"formula": "C16H16CaO5S", "space_group": "Cmc2_1", "property": "band gap under pressure", "method": {"name": "r²SCAN+rVV10, from cells of slightly less and more volume with the shape and atoms relaxed, at 0 K", "program": "dft", "known_error": "In our tests of r²SCAN on nine mostly stiff crystals without moments, the gap's dE/d ln V was on average 1.0 eV from the measured one and its dE/dP 7 meV per GPa, though a soft crystal's error per GPa can be many times that."}, "notes": ["Its molecules, chains or layers are only weakly bound to one another, so the modulus, and any slope per GPa, is rough.", "The remaining notes are on the crystal's structure and ground state.", "The gap in r²SCAN+rVV10 is typically 20 to 30% too narrow, by our tests."], "caution": "Some of these results are doubtful; see the notes after them.", "structure": {"cell": {"a": 24.606, "b": 9.43, "c": 6.84}, "sites": [["Ca", "4a", 0, 0.0609, 0.0113], ["H", "8b", 0.0519, 0.3948, 0.1508], ["H", "8b", 0.0518, 0.4733, 0.8431], ["H", "8b", 0.0924, 0.3693, 0.3632], ["H", "8b", 0.1322, 0.0269, 0.4807], ["H", "8b", 0.1431, 0.4119, 0.8071], ["H", "8b", 0.2087, 0.1048, 0.2698], ["H", "8b", 0.2173, 0.4956, 0.5893], ["H", "8b", 0.2515, 0.3387, 0.3249], ["C", "8b", 0.0546, 0.414, 0.3074], ["C", "8b", 0.0848, 0.1688, 0.7734], ["C", "8b", 0.1328, 0.215, 0.6554], ["C", "8b", 0.1517, 0.1282, 0.5047], ["C", "8b", 0.1574, 0.3462, 0.688], ["C", "8b", 0.1944, 0.1724, 0.387], ["C", "8b", 0.1993, 0.3918, 0.5671], ["C", "8b", 0.2181, 0.3046, 0.4173], ["O", "4a", 0, 0.1739, 0.3393], ["O", "8b", 0.0599, 0.0575, 0.7189], ["O", "8b", 0.0703, 0.2383, 0.9211], ["S", "4a", 0, 0.3225, 0.4248]], "relaxed_in": "r²SCAN+rVV10", "starting_structure": "a measured one from the Crystallography Open Database"}, "values": {"gap_slope_with_pressure_meV_per_GPa": -68.0, "gap_slope_with_log_volume_eV": 0.83, "least_direct_gap_slope_with_log_volume_eV": 0.72, "hydrostatic_bulk_modulus_GPa": 12.2}, "ground_state": {"method": "r²SCAN+rVV10", "program": "dft", "energy_above_hull_meV_per_atom": 155, "band_gap_eV": 3.91, "magnetic_order": "none"}, "notes_on_the_results": {"notes": ["With 2% less and more volume (steps of 0.02 in ln V), and the shape and atoms relaxed, the pressure changes by +0.27 and −0.22 GPa, which is a bulk modulus of 12.2 GPa. Each 1% of volume changes a by 0.65%, b by 0.21% and c by 0.15%.", "The r²SCAN+rVV10 gap changes by −19 meV when squeezed and by +14 meV when stretched, so dE/d ln V is 0.83 eV and dE/dP is −68.0 meV per GPa.", "The least direct gap changes by −16 meV when squeezed and by +13 meV when stretched, so its dE/d ln V is 0.72 eV and its dE/dP is −58.6 meV per GPa.", "A slope of under 1 eV in the volume is within the method's error, so even its sign is unsure.", "The remaining notes are on the crystal's structure and ground state.", "Its volume ends 6% smaller than in the measured structure from which it began. The calculation leaves out thermal and zero-point expansion."]}, "run_times": {"this_property": ["r²SCAN+rVV10 relaxation in a fixed cell, 6 runs (78 atoms, 48 k-points): from 34 s (1 step) to 2.7 min (9 steps) on 16 vCPUs (AMD EPYC), summing to 10 min.", "r²SCAN+rVV10 single point with band energies, 3 runs (78 atoms, 12 k-points, bands at 22 k-points): 29 to 30 s each on 16 vCPUs (AMD EPYC), summing to 89 s.", "Together these used 3.1 vCPU-hours."]}}